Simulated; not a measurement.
{"formula": "Mg3RhIn", "space_group": "C2/m", "property": "plasma frequency and Fermi velocity", "method": {"name": "r²SCAN", "program": "The DFT code and BoltzTraP2 26.3.1", "known_error": "In our tests on 28 metals, its plasma frequencies missed the measured ones by 13% in the median and were mostly too high, most of all in the magnets Fe and FeSn, at 1.7 and 2.6 times the measured."}, "notes": ["BoltzTraP2 interpolated the bands from 5969 irreducible k-points. The sums over the Fermi surface are at 300 K, without spin–orbit coupling. The plasma frequency is Drude's, unscreened. All electrons are taken to have one mean free path λ, which isn't calculated. Correlations that make electrons heavier are left out."], "structure": {"cell": {"a": 10.103, "b": 4.519, "c": 8.894, "beta": 92.54}, "sites": [["Mg", "4i", 0.0967, 0, 0.3691], ["Mg", "4i", 0.1286, 0, 0.8875], ["Mg", "4i", 0.3845, 0, 0.369], ["Rh", "4i", 0.2527, 0, 0.6227], ["In", "4i", 0.4116, 0, 0.8691]], "relaxed_in": "r²SCAN", "starting_structure": "a calculated one from the Alexandria database"}, "values": {"plasma_frequency_eV": 4.14, "rms_fermi_velocity_1e5_m_per_s": 5.59, "resistivity_times_mean_free_path_1e-16_ohm_m2": 17.3, "lowest_plasma_frequency_eV": 3.5, "highest_plasma_frequency_eV": 4.65, "resistivity_times_mean_free_path_along_best_axis_1e-16_ohm_m2": 13.9, "resistivity_times_mean_free_path_along_worst_axis_1e-16_ohm_m2": 21.6}, "ground_state": {"method": "r²SCAN", "program": "dft", "energy_above_hull_meV_per_atom": 89, "magnetic_order": "none"}, "notes_on_the_results": {"notes": ["The plasma frequency is 4.65 eV along b, 4.19 at 11° from c and 3.50 at 11° from the normal to the bc plane, with a root mean square of 4.14. On their own k-mesh, these sums have 0.43 states per eV and atom at the Fermi level.", "The resistivity times λ is 13.9 × 10⁻¹⁶ Ω m² along b, 18.2 at 6° from c and 21.6 at 6° from the normal to the bc plane, with a harmonic mean of 17.3.", "The remaining notes are on the crystal's structure and ground state.", "The crystal lies 89 meV per atom above another structure of this formula, one built by analogy with a form of Mg₃RhSn, in space group Cmcm."]}, "run_times": {"this_property": ["r²SCAN single point with band energies, 12 runs (10 atoms, 240 k-points): from 10 s (bands at 105 k-points) to 45 s (bands at 1,990 k-points) on 16 vCPUs (Intel Xeon), summing to 5.5 min.", "BoltzTraP2, band interpolation and Boltzmann transport, 4 runs (10 atoms, 6 bands): from 4 s (105 irreducible k-points) to 19 s (2,100 irreducible k-points) on 4 vCPUs (AMD EPYC), summing to 34 s.", "BoltzTraP2, band interpolation and Boltzmann transport (10 atoms, 6 bands, 5,969 irreducible k-points): 80 s on 32 vCPUs (AMD EPYC).", "Together these used 2.2 vCPU-hours."]}}